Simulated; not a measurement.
{"formula": "KNaTeO3·3H2O", "space_group": "P31c", "property": "Seebeck coefficient against doping and temperature", "of": {"carriers": "electrons"}, "method": {"name": "Boltzmann equation at a constant relaxation time, on HSE06's bands with spin–orbit coupling, as our own script fitted them to its levels and r²SCAN's", "program": "The DFT code and BoltzTraP2 26.3.1", "known_error": "In our only tests with gaps over 1 eV in r²SCAN, on three oxides and TiCoSb, whose gaps reach 2.2 eV, it fell short of all 14 measured coefficients, typically by a third. Our checks add no k-points between the lines that a note describes, so a value can occasionally be off by several times what they show, above all where many bands cross near an edge, as in a supercell."}, "notes": ["Each mass is that of one parabolic band with as many electrons and the same conductivity or Seebeck coefficient.", "The values without an axis are for grains of all orientations side by side.", "While one sign of carrier conducts, the coefficient depends on how the relaxation time changes with energy, and not on its length. The second set of values has scattering in proportion to the density of states, which in doped crystals missed measurements by more, nearly always falling short, and sometimes had the wrong sign.", "The highest power factor is sought among the dopings of 10¹⁷ to 10²¹ per cm³ that give the coefficient the carriers' own sign, and leave the Fermi level within 0.5 eV of the gap.", "Doping only moves the Fermi level in the static crystal's bands, which is crude at 10²¹ per cm³. Phonon drag and polarons are left out, and whether the crystal can be so doped or so heated isn't calculated.", "The remaining notes are on the crystal's structure and ground state.", "The gap in r²SCAN is typically 20 to 30% too narrow, by our tests."], "values": {"net_doping_per_cm3": [1e+18, 1e+19, 1e+20, 1e+21], "seebeck_coefficient_microvolt_per_K": {"300 K": [-638, -440, -246, -78], "600 K": [-709, -510, -313, -119], "900 K": [-738, -540, -341, -141]}, "seebeck_coefficient_with_scattering_by_density_of_states_microvolt_per_K": {"300 K": [-587, -389, -198, -66], "600 K": [-679, -481, -285, -108], "900 K": [-720, -521, -324, -130]}, "seebeck_coefficient_by_axis_microvolt_per_K": {"a": {"300 K": [-625, -427, -233, -64], "600 K": [-695, -497, -299, -109], "900 K": [-730, -532, -333, -138]}, "c": {"300 K": [-650, -453, -259, -89], "600 K": [-720, -522, -324, -126], "900 K": [-744, -546, -347, -144]}}, "conductivity_over_relaxation_time_1e18_per_ohm_m_s": {"300 K": [0.017, 0.17, 1.6, 13], "600 K": [0.013, 0.13, 1.3, 11], "900 K": [0.011, 0.11, 1.1, 9.5]}, "conductivity_over_relaxation_time_by_axis_1e18_per_ohm_m_s": {"a": {"300 K": [0.013, 0.13, 1.2, 8.2], "600 K": [0.009, 0.09, 0.87, 6.9], "900 K": [0.0071, 0.071, 0.69, 5.8]}, "c": {"300 K": [0.025, 0.25, 2.4, 22], "600 K": [0.022, 0.22, 2.2, 20], "900 K": [0.019, 0.19, 1.9, 17]}}, "fermi_level_above_the_conduction_band_bottom_eV": {"300 K": [-0.13, -0.07, 0.0, 0.1], "600 K": [-0.32, -0.2, -0.07, 0.08], "900 K": [-0.52, -0.34, -0.16, 0.05]}, "conductivity_mass_in_electron_masses": {"300 K": [1.7, 1.7, 1.7, 2.2], "600 K": [2.1, 2.1, 2.2, 2.5], "900 K": [2.6, 2.6, 2.6, 3.0]}, "seebeck_mass_in_electron_masses": {"300 K": [3.1, 3.1, 3.1, 2.7], "600 K": [2.7, 2.6, 2.6, 2.2], "900 K": [2.2, 2.2, 2.2, 1.9]}, "highest_power_factor_over_relaxation_time_1e10_W_per_m_K2_s": {"300 K": 12, "600 K": 19, "900 K": 21}, "doping_at_that_power_factor_per_cm3": {"300 K": 3e+20, "600 K": 5e+20, "900 K": 6e+20}, "seebeck_coefficient_at_that_power_factor_microvolt_per_K": {"300 K": -160, "600 K": -180, "900 K": -192}, "gap_of_these_bands_eV": 5.43}, "structure": {"cell": {"a": 6.518, "c": 8.863}, "sites": [["K", "2b", "1/3", "2/3", 0], ["Na", "2b", "1/3", "2/3", 0.4283], ["H", "6c", 0.0232, 0.4319, 0.707], ["H", "6c", 0.0565, 0.6829, 0.6971], ["Te", "2a", 0, 0, 0.4694], ["O", "6c", 0.0049, 0.5491, 0.2648], ["O", "6c", 0.0937, 0.2888, 0.5657]], "relaxed_in": "r²SCAN", "starting_structure": "a measured one from the Crystallography Open Database"}, "ground_state": {"method": "r²SCAN", "program": "dft", "energy_above_hull_meV_per_atom": 0, "magnetic_order": "none"}, "notes_on_the_results": {"notes": ["The bands are r²SCAN's, corrected by a fit to HSE06's own levels at 36 k-points. Near the edges the fit misses a point that is left out of it by about 1 meV, on average.", "The bands have a gap of 5.43 eV, against a gap of 4.54 eV in r²SCAN with spin–orbit coupling.", "Within 0.3 eV of their bottom, the conduction bands have minima at M (3 valleys). Valleys with a barrier of under 15 meV between them count as one. Where two bands cross, the interpolation can make the crossing look like a valley.", "The sums count the calculated bands' states within 1.2 eV of the band edges, with BoltzTraP2's limit on the Fermi function's argument (fd._FD_XMAX) set to 60. For the second set, our script finds the mean squared velocity at each energy in bins of 0.005 meV, on up to eight randomly shifted k-meshes.", "BoltzTraP2 interpolated the bands from 518 k-points that symmetry leaves distinct, and misses further points near the edges by about 1 meV. The crystal's lattice planes lie up to 8.9 Å apart, so each k-point near a band edge was put on a line of 16 across the zone, at right angles to those planes. As a check, the sums were repeated with lines of half as many, and with a Fourier series that is smoother from one line to the next, each time with other random shifts. That changes the given tables of Seebeck coefficients and conductivities by 1% or less, with a coefficient's size taken as at least 86 μV/K and at most 500."]}, "run_times": {"this_property": ["r²SCAN+SOC single point with band energies, 4 runs (30 atoms, 24 k-points): from 17 s (bands at 16 k-points) to 62 s (bands at 78 k-points) on 16 vCPUs, summing to 2.1 min.", "Gaussian-process model of a hybrid's correction to the bands, 3 runs: 1 to 2 s each on 4 vCPUs (Intel Xeon), summing to 4 s.", "HSE06+SOC single point with band energies, 3 runs (30 atoms, 18 k-points, light settings): from 2.3 min (bands at 9 k-points) to 3.3 min (bands at 12 k-points) on 32 vCPUs, summing to 8.1 min.", "r²SCAN+SOC single point with band energies, 5 runs (30 atoms, 24 k-points, bands at 87 k-points): 3.3 to 8.6 min each on 16 vCPUs (Intel Xeon), summing to 23 min.", "BoltzTraP2, band interpolation and Boltzmann transport, 3 runs (30 atoms, 24 bands): from 26 s (518 irreducible k-points) to 46 s (262 irreducible k-points) on 4 vCPUs (AMD EPYC), summing to 1.8 min.", "BoltzTraP2, band interpolation and search for valleys (30 atoms, 24 bands, 89 irreducible k-points): 3 s on 4 vCPUs (AMD EPYC).", "Together these used 11 vCPU-hours."]}}